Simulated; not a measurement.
{"material": "amorphous HfO₂", "defect": "interstitial Na", "method": "These results are calculated by density functional theory, in the hybrid HSE06 unless a key names another functional. The film is modelled by 6 periodic cells, with no surface, which were chosen from 12 for a low energy and a wide gap. First the learned potential PET-MAD-S 1.6 quenched them from the melt at about 70 K/ps, with springs to keep hot anions from pairing. r²SCAN then aged each by keeping whichever of over 100 local disturbances lowered it, and r²SCAN+rVV10 relaxed it to zero stress. Plain r²SCAN then relaxed its atoms once more. Each site is a random hollow of a cell. The film only relaxes about the defect, and isn't melted or annealed with it, so an impurity that was there during growth may be bonded otherwise. The search can move the defect by a bond or more, and to another place at each charge. Our plane-wave PAW DFT code relaxed each charge at fixed volume and spin, first in r²SCAN (500 eV) from distorted starts and from the neighbouring charges' structures, and then in HSE06 (450 eV) from the best of those, at Γ. Spin–orbit coupling and zero-point motion are left out. Charged cells have Kumagai and Oba's correction, and vertical levels that of Gake et al., both in our own code, with the film's dielectric constants from perturbation theory in r²SCAN, at Γ in one to three of its cells.", "known_error": "In our tests, mostly on vacancies, H and main-group guests in oxides and nitrides, a site's thermodynamic level in HSE06 moved by 0.05 eV in VASP at the same structures (root mean square), by 0.2 in a cell four times as large, and by 0.2 with 60% more starts, which moved a mean of six sites by 0.1. Most hardly moved, and a few by 1 eV or more. Those starts moved HSE06's vertical levels by 0.4 eV, and formation energies in both HSE06 and r²SCAN by 0.2, apart from two sites in Si₃N₄. Where we compared them, HSE06's gaps of such cells lay from about 1.5 eV under measured ones (SiO₂ and AlN) to about 1 over (Nb₂O₅), so whether a level near an edge is in a real film's gap isn't settled.", "check_against_measurements": "In HSE06, eleven vertical levels in amorphous oxides were 0.9 eV from measured absorption, photoemission and detrapping energies (root mean square), which misses our bar of 0.6, though an absorption also has the attraction that these leave out. The error in a change was 1.2 eV, against 2.1 for predicting none. HSE06's thermodynamic levels in two silicate glasses failed against redox potentials in melts: under 80% of pairs were in order, and changes were worse than predicting none. A melt compensates each charge and these cells don't, and the errors follow the defect's charge, by about 1 eV for each unit.", "definitions": "A level is the Fermi level at which two relaxed charges are equal in energy, whatever barrier lies between them. A vertical level keeps the atoms of its first charge, and has no attraction between electron and hole. Each method's edges are its own highest filled and lowest empty levels of the same cell with nothing added. They can be tail states, and they and the film's own traps can lie on the miscoordinated atoms that a fast quench leaves. U is the level at which a charge gains an electron less that at which it loses one. It is given only at sites where every carrier is on or beside the defect, and the spin on the Na changes in both steps with no bond between anions made or broken, so its mean needn't be the difference of the mean levels. A carrier counts as spread if under about half of it lies in a sphere of 15 atoms' volume. So small a cell can't hold a shallow, hydrogen-like state. A state with no unpaired electron is spin-restricted. Each method has its own state of each charge, which is the lowest that it found, except that one with a spread carrier has to be 0.7 eV lower to count, and one with a carrier trapped elsewhere 0.5 eV. Charges that weren't tried can be lower, as the film itself can trap further carriers. A bond is any contact within 0.45 Å of the covalent radii's sum that no third atom bridges at over 80°. Formation energies have the Fermi level at the method's own valence edge, and exchange atoms with bcc Na. They leave out what the glass itself gained, where undoing the defect shows a gain. If the Na held all the change, its formal valence would be the charge.", "charges_tried": ["+1", "0"], "sites": 6, "levels": [{"charges": "+1/0", "above_valence_edge_in_hse06_ev": {"mean": 4.79, "standard_deviation": 0.21, "sites": 6}, "below_conduction_edge_in_hse06_ev": {"mean": 0.83, "standard_deviation": 0.1, "sites": 6}, "above_valence_edge_by_site_in_hse06_ev": [4.71, 4.47, 5.03, 4.74, 5.02, 4.75], "above_valence_edge_in_r2scan_ev": {"mean": 3.95, "standard_deviation": 0.19, "sites": 6}, "notes_on_hse06": ["At all 6 sites a carrier lies mainly on the film's atoms beyond the defect's first neighbours at charge 0, in a trap that the film has anyway or that the defect made."]}], "states_in_hse06": [{"charge": "+1", "sites_where_it_is_the_lowest_of_the_charges_tried_somewhere_in_the_gap": 6, "sites_by_unpaired_electrons": {"0": 6}, "bonds_of_the_added_Na": {"O": {"mean_number": 6.2, "mean_length_angstrom": 2.33}}, "formation_energy_in_r2scan_ev": {"mean": -3.07, "standard_deviation": 0.63, "sites": 6}}, {"charge": "0", "sites_by_where_its_carriers_lie": {"some trapped elsewhere in the film": 6}, "sites_where_it_is_the_lowest_of_the_charges_tried_somewhere_in_the_gap": 6, "sites_by_unpaired_electrons": {"1": 6}, "sites_by_element_with_most_spin": {"Hf": 6}, "spin_on_the_added_Na_where_the_state_has_unpaired_electrons": {"mean": 0.04, "standard_deviation": 0.06, "sites": 6}, "bonds_of_the_added_Na": {"O": {"mean_number": 6.2, "mean_length_angstrom": 2.33}}, "formation_energy_in_r2scan_ev": {"mean": 0.88, "standard_deviation": 0.57, "sites": 6}}], "film": {"cells": 6, "atoms_in_a_cell": {"Hf": 36, "O": 72}, "atoms_of_all_its_cells_by_number_of_bonds_in_r2scan": {"Hf": {"5": 4, "6": 77, "7": 113, "8": 20, "9": 2}, "O": {"2": 9, "3": 265, "4": 152, "5": 6}}, "density_in_r2scan_rvv10_g_per_cm3": 9.64, "static_dielectric_constant_in_r2scan": 19.14, "electronic_dielectric_constant_in_r2scan": 4.52, "gap_in_hse06_ev": 5.62, "gap_in_r2scan_ev": 4.49, "cells_found_to_trap_one_hole_stably_with_nothing_added_in_hse06": "6 of 6", "level_of_that_hole_above_valence_edge_in_hse06_ev": {"mean": 1.0, "standard_deviation": 0.14, "sites": 6}, "cells_found_to_trap_one_electron_stably_with_nothing_added_in_hse06": "5 of 5", "level_of_that_electron_above_valence_edge_in_hse06_ev": {"mean": 5.04, "standard_deviation": 0.13, "sites": 5}}, "run_times": ["a batch of r²SCAN relaxations in our DFT code, 47 runs (108 to 109 atoms): 16 to 837 s each on 16 vCPUs (AMD EPYC, Intel Xeon).", "a batch of HSE06 relaxations in our DFT code, 24 runs (108 to 109 atoms): 51 to 681 s each on 16 vCPUs (AMD EPYC)."]}